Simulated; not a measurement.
{"formula": "Ti2PdAu", "space_group": "P4/mmm", "property": "optical response and colour of a metal", "method": {"name": "r²SCAN", "program": "dft", "known_error": "In our tests on 21 metals, its reflectance near 633 nm missed the measured one by 4 percentage points in the median, but by 19 to 28 in copper, TiN and AuAl₂, and in an earlier test by 38 in VN."}, "notes": ["The spectrum is that of independent particles, without local fields or spin–orbit coupling. The free electrons' damping isn't calculated, but taken as 0.1 eV. The transitions between bands are smeared by 0.1 eV, and their lifetimes, which would smooth peaks and dips, are left out.", "A reflectance is a flat surface's at normal incidence, and the colour is that of its mirror reflection in daylight. They and ε are means over polarisations. The film is free-standing and has that mean ε, and the sunlight is AM1.5G. The sphere is far smaller than the wavelength, and a value for a range is a mean over photon energy.", "r²SCAN puts the filled d bands of Au too high, so any transitions from them begin too low, in a true metal by some tenths of an eV. These are the figures of the magnetic order that is given, and can change much with that order. The plasma energy and colour can be far off if the moments are false.", "The lowest plasmon is taken as the first energy at which ε₁ rises through zero with an ε₂ under 2, or under 5 if that zero is sharp. The strongest peak of energy loss can lie far higher. Over 8 eV ε₁ often grazes zero, so the plasmon can be many eV wide, and another zero could have counted. Its energy hasn't been tested against measurement.", "The remaining notes are on the crystal's structure and ground state.", "r²SCAN can give a metal moments that are too large, or that the real one lacks, and can choose the wrong order."], "structure": {"cell": {"a": 2.867, "c": 7.861}, "sites": [["Ti", "2g", 0, 0, 0.2422], ["Pd", "1c", 0.5, 0.5, 0], ["Au", "1d", 0.5, 0.5, 0.5]], "relaxed_in": "r²SCAN", "starting_structure": "a calculated one from the Alexandria database"}, "values": {"unscreened_plasma_energy_of_free_electrons_eV": 4.93, "least_unscreened_plasma_energy_over_polarisations_eV": 4.81, "polarisation_of_plasmon_and_onset": "none, as they are those of the mean ε", "lowest_plasmon_eV": 11.21, "interband_onset_eV": null, "reflectance_percent": {"450 nm": 48, "550 nm": 49, "633 nm": 54, "650 nm": 55}, "permittivity_at_633_nm": {"ε1": -3.9, "ε2": 15}, "interband_ε2": {"0.5 eV": 98, "0.75 eV": 49, "1 eV": 35, "1.25 eV": 25, "1.5 eV": 18, "2 eV": 14, "3 eV": 12, "5 eV": 11}, "plasmonic_quality_−ε1/ε2_at_633_nm": 0.27, "colour_CIELAB": {"L*": 76, "a*": 2, "b*": 2, "C*": 3}, "sunlight_absorbed_by_an_opaque_piece_percent": 38, "daylight_through_a_10_nm_film_percent": 30, "width_of_hyperbolic_range_eV": 0.0, "absorption_of_a_small_sphere_in_water_um2_per_um3": {"400 to 700 nm": 18, "700 to 1350 nm": 6.0}, "mean_interband_ε2_from_800_to_2500_nm": 39}, "ground_state": {"method": "r²SCAN", "program": "dft", "energy_above_hull_meV_per_atom": 60, "magnetic_order": "antiferromagnetic"}, "notes_on_the_results": {"notes": ["The free electrons' plasma energy is 4.93 eV (4.8 across c and 5.2 along c). The mean ε₁ first rises through zero at 3.56 eV, but with an ε₂ of 9.8 that is too damped to count as a plasmon. The lowest zero that is sharp, or has little loss, is the plasmon at 11.21 eV.", "Up to 8 eV, the mean ε₂ of the transitions between bands has a local peak of 11 at 5.0 eV. It is already over 1 at 0.3 eV, the lowest energy that is looked at, so no onset is given. A clear window, in which it stays under 1 just above the plasmon, is looked for only where the plasmon lies under 5 eV.", "At 633 nm, by axis, ε is −5.1 + 17i across c and −1.5 + 10i along c. Depending on the polarisation, it reflects 58% across c and 46% along c, a contrast of 12 points.", "The absorption of a small sphere of it in water has no strong, clear peak between 0.5 and 5 eV, but rises to 46 μm² per μm³ by 5 eV. The sphere's plasmon needs ε₁ near −3.5 and a small ε₂.", "From 2.09 eV to 5.10 eV, ε₁ is negative for one polarisation and positive for another, and that is the widest of several such stretches. But to count as hyperbolic it has to be larger in size than ε₂ in both, and no such range is 0.05 eV wide. Within that stretch it comes nearest at 2.92 eV, where ε is −3.6 + 14i across c and 2.9 + 10i along c."]}, "run_times": {"this_property": ["r²SCAN single point with independent-particle optics (4 atoms, 3,072 k-points, 1,536-point k-mesh for the optics, 68 bands, k·p interpolation between the k-points, spin-polarised): 5.2 min on 4 vCPUs (Intel Xeon)."]}}